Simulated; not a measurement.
{"material": "amorphous Ge₂Sb₂Se₄Te", "nominal_atomic_percent": {"Ge": 22.22, "Sb": 22.22, "Se": 44.44, "Te": 11.11}, "how_its_cells_were_made": "A learned potential (a NEP) cooled 6 melts of about 99 atoms (starting temperature 1200 K) at 0.7 K/ps, under 0.3 GPa, and another, PET-MAD, annealed them. VASP, in r²SCAN+rVV10 without spin, then relaxed each glass's atoms and volume at 0 K. The melts were cooled under a load, which was chosen to bring six trial glasses near their measured densities. So fast a quench leaves more disorder than a real glass has, and the composition may really crystallise or unmix.", "cell": "Number 2 of 6. One cell's values scatter about the glass's.", "atoms_in_the_cell": {"Ge": 22, "Sb": 22, "Se": 44, "Te": 11}, "structure": {"method": "A learned potential's quench, last relaxed in r²SCAN+rVV10 by our DFT code.", "cubic_cell_side_angstrom": 14.412, "positions_angstrom": {"Ge": [[12.71, 12.61, 2.97], [6.38, 12.22, 9.27], [2.05, 10.93, 5.26], [5.64, 12.02, 1.5], [13.83, 1.76, 7.77], [11.9, 1.86, 10.86], [1.74, 6.74, 1.1], [4.86, 1.2, 3.2], [3.24, 10.46, 10.67], [8.02, 14.11, 7.26], [3.68, 0.29, 1.19], [11.95, 6.22, 0.33], [8.83, 13.71, 2.17], [6.73, 2.79, 9.04], [11.34, 12.1, 5.94], [11.87, 5.28, 8.18], [4.44, 2.42, 6.52], [10.14, 9.43, 12.71], [6.25, 6.09, 5.9], [2.51, 7.09, 12.13], [11.98, 14.21, 13.67], [14.4, 12.22, 11.1]], "Sb": [[4.93, 8.65, 3.37], [8.18, 2.93, 2.66], [0.66, 1.4, 13.51], [8.1, 6.47, 14.0], [3.49, 5.96, 8.12], [11.9, 7.38, 9.88], [6.81, 10.21, 4.98], [9.7, 3.62, 8.06], [13.02, 11.2, 7.88], [13.94, 8.9, 3.87], [12.03, 2.72, 3.28], [1.98, 3.74, 2.95], [2.48, 13.5, 8.34], [14.23, 5.01, 5.55], [0.02, 8.14, 12.16], [8.51, 10.13, 2.63], [6.77, 9.56, 11.83], [8.88, 7.28, 3.21], [7.33, 2.69, 11.81], [10.45, 11.26, 9.42], [4.05, 4.29, 13.87], [7.24, 0.73, 4.36]], "Se": [[6.39, 6.54, 2.85], [9.58, 1.42, 1.17], [3.5, 12.41, 0.54], [4.01, 8.19, 10.58], [11.18, 9.22, 7.89], [2.37, 6.46, 3.33], [14.39, 7.83, 9.46], [9.77, 4.66, 14.36], [0.48, 9.19, 6.21], [4.34, 2.05, 8.85], [2.25, 10.9, 8.6], [3.65, 7.45, 14.25], [1.09, 14.32, 10.38], [9.97, 3.85, 4.37], [11.38, 14.06, 4.59], [10.81, 8.5, 0.35], [12.57, 2.06, 14.16], [11.58, 10.53, 4.03], [8.84, 7.65, 11.63], [13.77, 2.4, 5.31], [1.73, 10.76, 12.4], [13.45, 4.89, 2.94], [1.04, 10.72, 2.95], [6.44, 5.09, 12.38], [4.97, 12.06, 11.24], [14.29, 8.02, 0.69], [5.32, 12.21, 3.82], [4.61, 3.48, 2.5], [8.55, 11.2, 12.79], [10.82, 14.2, 11.64], [6.35, 9.75, 1.07], [5.7, 13.03, 7.17], [14.21, 13.24, 13.49], [2.82, 4.78, 11.55], [11.97, 10.31, 11.51], [3.23, 4.39, 6.03], [13.98, 4.13, 8.48], [9.12, 11.82, 6.73], [7.0, 13.63, 0.49], [11.95, 6.12, 5.94], [1.38, 4.37, 0.44], [6.7, 2.87, 5.83], [3.34, 0.87, 5.05], [7.97, 13.86, 9.83]], "Te": [[6.27, 5.57, 8.73], [1.17, 0.87, 1.83], [10.89, 12.42, 0.81], [9.81, 3.83, 10.96], [7.14, 9.75, 9.04], [0.59, 13.22, 6.23], [4.11, 1.45, 13.28], [8.52, 7.64, 5.98], [11.17, 1.19, 8.2], [4.4, 8.09, 6.45], [13.01, 5.63, 12.27]]}}, "density": {"method": "The volume that VASP's r²SCAN+rVV10 gave after the learned potential's quench.", "known_error": "It was about 4% under the measured density in 32 chalcogenide glasses and films.", "g_per_cm3": 5.08}, "thermal_conductivity": {"method": "Calculated by the harmonic theory of Allen and Feldman, in r²SCAN+rVV10 without spin, by our plane-wave PAW DFT code. That relaxed the cell's atoms again at its volume, to 0.003 eV/Å, and found its force constants by perturbation theory, at 300 eV and Γ. They were interpolated to 4×4×4 wavevectors, with the long-ranged forces of the Born charges. A mode's diffusivity sums its couplings to the others by the heat flux, and we gave that sum's delta function a Gaussian's standard deviation of 0.35 meV, which is four spacings of the lower half of the modes. The modes have Bose–Einstein statistics, and the structure is frozen at every temperature. Anharmonicity, the long free paths of sound waves, any electrons' heat and a film's interfaces are left out.", "known_error": "It usually reads low, and it failed its check on changes. For about 35 chalcogenide glasses and films at room temperature, it gave a median of about 0.75 of the measured value, and 0.6 to 1.15 for eight in ten. Most bulk selenides read about 0.7, as did Ge₂Sb₂Te₅, the best-measured film, while one laboratory's films and two Te-rich glasses mostly read high. It followed the changes among bulk Ge–Ga–Se glasses, but among like tellurides it did worse than assuming none. Other temperatures are unchecked, and many such glasses soften or crystallise below 600 K.", "cautions": ["Some of these results are doubtful; see the notes after them."], "at_300_k_w_per_m_k": 0.147, "along_x_y_and_z_at_300_k_w_per_m_k": [0.16, 0.134, 0.149], "by_temperature_w_per_m_k": {"100 K": 0.134, "150 K": 0.142, "200 K": 0.145, "250 K": 0.146, "300 K": 0.147, "400 K": 0.148, "500 K": 0.149, "600 K": 0.149}, "notes_on_the_results": {"cautions": ["In this cell, some interpolated modes away from Γ are imaginary, and are left out."]}}, "dielectric_response": {"method": "Perturbation theory in r²SCAN+rVV10 by our DFT code, on one shifted k-point, with the ions' part from the harmonic modes at Γ. One soft mode can dominate that part in a cell.", "known_error": "These weren't checked against measurements, and defect levels in a quenched cell's gap can inflate them. In 99 chalcogenide cells the electronic constant was a median 6% above that of a method in VASP, and the static one 9%. In this cell, the program warned that the k-points may be too few for this response.", "electronic_dielectric_constant": 11.1, "static_dielectric_constant": 21.4, "mean_born_charges_e": {"Ge": 2.16, "Sb": 2.54, "Se": -1.96, "Te": -1.57}}, "run_times": ["r²SCAN+rVV10 relaxation, perturbation theory with a field and Allen–Feldman sums in our DFT code (99 atoms): 1,090 s on 16 vCPUs (AMD EPYC)."]}